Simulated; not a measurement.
{"formula": "BaSr8", "space_group": "I4/mmm", "property": "Bader charges", "method": {"name": "r²SCAN, with Bader's analysis of the density", "program": "our DFT code", "known_error": "In our tests on over 100 crystals, our DFT code's and VASP's mean charges of an element differed by 0.01 e in the median, and by about 0.3 e at most, in perchlorates, where our DFT code's match a calculation with all the electrons."}, "notes": ["Sites are numbered by element in the order of the structure's list, and are given only where an element's atoms differ by 0.05 e or more.", "A Bader charge is not an oxidation state: in a salt it's usually smaller, and in an alloy it also counts how the atoms share the space.", "Our own script averages the atoms' charges, and gives any maximum of the density on a bond between two like atoms of a non-metal or metalloid to those atoms.", "Electrons between the atoms, as in an electride, count as an atom's unless the density has a maximum there."], "caution": "The crystal's structure or ground state is in some doubt; see the notes after the results.", "structure": {"cell": {"a": 13.068, "c": 6.161}, "sites": [["Ba", "2a", 0, 0, 0], ["Sr", "8h", 0.3312, 0.3312, 0], ["Sr", "8i", 0.3354, 0, 0]], "relaxed_in": "r²SCAN", "starting_structure": "a calculated one from the Alexandria database"}, "values": {"mean_charges_e": {"Ba": 0.46, "Sr": -0.06}, "charges_of_unlike_sites_e": {"Sr1": 0.0, "Sr2": -0.11}, "mean_basin_volumes_Å3": {"Ba": 52.1, "Sr": 59.2}}, "ground_state": {"method": "r²SCAN", "program": "our DFT code", "energy_above_hull_meV_per_atom": 12, "magnetic_order": "ferromagnetic", "kind_of_order_is_decided_in_this_method": false}, "notes_on_the_results": {"notes": ["The remaining notes are on the crystal's structure and ground state.", "The magnetic order is undecided, since a rougher run with opposed spins, which are slight within the atomic spheres, ended near or below parallel spins and wasn't followed up. DFT often gives a metal weak moments that the real one lacks, so this one's may not be real."]}, "run_times": {"this_property": ["Our DFT code, r²SCAN single point with Bader charges (9 atoms, 160 k-points, spin-polarised): 69 s on 16 vCPUs (AMD EPYC)."]}}